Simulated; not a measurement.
{"formula": "La3SbS6", "space_group": "Cmc2_1", "property": "band gap", "method": {"name": "HSE06, without phonons or spin–orbit coupling, but for the values that name the coupling", "program": "dft", "known_error": "In our tests on 150 semiconductors to which it gave 1 to 4 eV, HSE06 missed the measured gap by 0.3 eV on average, and was up to about 1 eV too narrow in ionic ones."}, "notes": ["HSE06's band edges were sought on its k-mesh, at points where the ground state's bands lie at or near their edges, and where its own levels pointed to a narrower gap. So a place that symmetry doesn't fix is usually taken from those bands, and is only rough.", "The change that spin–orbit coupling makes to the gap is from HSE06 made self-consistent with it.", "Coordinates of k are in the reciprocal axes of the conventional cell."], "structure": {"cell": {"a": 11.065, "b": 13.846, "c": 7.078}, "sites": [["La", "4a", 0, 0.0998, 0], ["La", "8b", 0.186, 0.3979, 0.0814], ["Sb", "4a", 0, 0.326, 0.6091], ["S", "4a", 0, 0.2699, 0.2306], ["S", "4a", 0, 0.4849, 0.8358], ["S", "8b", 0.162, 0.2412, 0.7846], ["S", "8b", 0.1638, 0.024, 0.2892]], "relaxed_in": "r²SCAN+rVV10", "starting_structure": "a calculated one from the Alexandria database"}, "values": {"band_gap_eV": 1.98, "gap_type": "indirect", "valence_top_at": "near k = (0.07, 1, 0.22)", "conduction_bottom_at": "near k = (0, 0, 0.24)", "least_direct_gap_eV": 2.13, "least_direct_gap_at": "Γ", "band_gap_with_spin_orbit_eV": 1.96, "least_direct_gap_with_spin_orbit_eV": 2.1}, "ground_state": {"method": "r²SCAN+rVV10", "program": "dft", "energy_above_hull_meV_per_atom": 49, "band_gap_eV": 1.52, "band_gap_with_spin_orbit_eV": 1.5, "magnetic_order": "none"}, "run_times": {"this_property": ["HSE06 single point with band energies, 2 runs (20 atoms): 32 s (8 k-points, bands at 2 k-points) and 1.9 min (16 k-points, bands at 4 k-points) on 16 vCPUs.", "HSE06+SOC single point with band energies (20 atoms, 8 k-points, bands at 2 k-points): 3.1 min on 32 vCPUs (AMD EPYC).", "Together these used 2.3 vCPU-hours."]}}